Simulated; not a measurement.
{"material": "amorphous Sc₀.₈Si₀.₂O₁.₆ on Si", "family": "amorphous insulators on silicon, germanium and other cubic channels", "design": {"channel": "Si", "host": "Sc", "guest": "Si", "share": 0.2, "nitrogen": 0}, "what": "one cell of amorphous Sc₀.₈Si₀.₂O₁.₆", "formula": "Sc32O64Si8", "method": "Quenched from the melt with the learned potential PET-MAD, which also gave the vibrations, and relaxed with its cell in r²SCAN (our DFT code). The gap with vibrations is from one snapshot, so its difference from the gap at rest is noisy. A gap is at Γ. It passes over one filled level for every 20 anions, and up to as many empty ones that are spread over fewer than ten atoms. Our DFT code is version 0.2.0, and VASP is version 6.6.1, in our patched build r10. PET-MAD gives forces in two ways, as the gradient of its energy and by a quicker direct prediction, which needn't agree with it. This cell was quenched with the gradient, and the glasses in the method's own check against measurements with the direct forces. The optical permittivity is from r²SCAN in VASP.", "check_against_measurements": {"summary": "This method failed its check, against internal photoemission from one group on 12 channels and photoemission from seven groups on silicon. Between channels, a change in the insulator's conduction edge over the channel's valence edge was 0.68 eV off (root mean square), where 0.5 was allowed and predicting no change gives 0.70. A change of insulator was 0.69 eV off for electrons, against 0.64, and 0.87 for holes, against 0.92. Without silica, both were about twice as far off as predicting no change. Against internal photoemission, the conduction edges of insulators other than silica lay 0.5 eV too low on silicon, on average, and 0.5 eV too high on germanium. Barriers for holes were 0.7 eV too high on average, and Al₂O₃'s and HfO₂'s on silicon 0.9 to 2.3 eV too high. Nine of the alloy channels weren't compared, SiGe among them. The channel's gap, which the barrier for electrons subtracts, is unchecked, as are the density, the permittivity and the bonds.", "properties": {}}, "caveats": ["By our own rule, a cell is partly crystallised if its cations' strongest Bragg peak is over half a perfect crystal's. Glassy ones have 0.15 to 0.4 of it, and some lie between.", "The hybrid's gaps of these glasses can miss those of real films by about 2 eV either way. Silica's is 9.9 eV against a measured 8.9 (Afanas'ev and Stesmans, 2000)."], "quench_ps": 13.8, "partly_crystallised": false, "density_g_cm3": 3.521, "optical_permittivity_zz": 3.831, "gap_ev": {"r2scan": 4.475, "hse06": 5.718, "dielectric_dependent_pbe0": 6.6, "dielectric_dependent_pbe0_with_vibrations": 6.291}, "cations": {"Sc": {"anions_around": 6.0, "median_bond_angstrom": 2.121}, "Si": {"anions_around": 4.125, "median_bond_angstrom": 1.634}}, "largest_force_left_ev_angstrom": 0.025, "structure_from_learned_potential": {"lattice_angstrom": [[10.824, 0.0, 0.0], [0.0, 10.824, 0.0], [0.0, 0.0, 10.824]], "sites_fractional": [["O", 0.7463, 0.0794, 0.6235], ["Sc", 0.8735, 0.3632, 0.072], ["Sc", 0.0178, 0.3195, 0.7675], ["Sc", 0.7035, 0.096, 0.8081], ["O", 0.4916, 0.1264, 0.1258], ["O", 0.5621, 0.209, 0.8654], ["O", 0.7605, 0.1262, 0.9873], ["Sc", 0.5593, 0.5165, 0.9195], ["Sc", 0.9883, 0.6092, 0.7537], ["Si", 0.4516, 0.7063, 0.4209], ["O", 0.7404, 0.7344, 0.2379], ["O", 0.7836, 0.3966, 0.4914], ["Sc", 0.6395, 0.8001, 0.9507], ["Sc", 0.3939, 0.2683, 0.8556], ["O", 0.2523, 0.1627, 0.4131], ["O", 0.5563, 0.6426, 0.5122], ["O", 0.0192, 0.1965, 0.6343], ["O", 0.4848, 0.3922, 0.0461], ["Sc", 0.28, 0.556, 0.7669], ["O", 0.9802, 0.4471, 0.3667], ["Sc", 0.3239, 0.9642, 0.418], ["Sc", 0.4311, 0.4637, 0.2128], ["O", 0.2068, 0.4026, 0.4378], ["O", 0.6176, 0.927, 0.8184], ["O", 0.864, 0.6333, 0.4564], ["Si", 0.7769, 0.4038, 0.8225], ["O", 0.6233, 0.513, 0.2701], ["Si", 0.8321, 0.8655, 0.1817], ["O", 0.5434, 0.35, 0.5344], ["Sc", 0.8428, 0.2218, 0.5554], ["O", 0.4968, 0.8736, 0.0418], ["O", 0.092, 0.6059, 0.0728], ["Sc", 0.0911, 0.0792, 0.5092], ["O", 0.0273, 0.9029, 0.5949], ["O", 0.3478, 0.7826, 0.5021], ["O", 0.7196, 0.9642, 0.2354], ["O", 0.1528, 0.4388, 0.8213], ["Sc", 0.1316, 0.9447, 0.1852], ["O", 0.0366, 0.3919, 0.1466], ["O", 0.3492, 0.0704, 0.8351], ["O", 0.1105, 0.7261, 0.8591], ["Si", 0.9017, 0.4903, 0.4871], ["Sc", 0.524, 0.9563, 0.208], ["O", 0.1501, 0.1581, 0.1748], ["Si", 0.1332, 0.1666, 0.0232], ["O", 0.4594, 0.3156, 0.3187], ["Sc", 0.1067, 0.3125, 0.3108], ["O", 0.2929, 0.5946, 0.9631], ["O", 0.9681, 0.1772, 0.3939], ["Sc", 0.6206, 0.0238, 0.4971], ["O", 0.8092, 0.8529, 0.0316], ["O", 0.0032, 0.2214, 0.9634], ["Sc", 0.7122, 0.7471, 0.4335], ["O", 0.2213, 0.8159, 0.0623], ["O", 0.7138, 0.1707, 0.4124], ["O", 0.5292, 0.8074, 0.3426], ["O", 0.8348, 0.5346, 0.1455], ["O", 0.961, 0.7903, 0.229], ["O", 0.1292, 0.9402, 0.3749], ["Sc", 0.2263, 0.5814, 0.4729], ["O", 0.9357, 0.0012, 0.1682], ["O", 0.4816, 0.0548, 0.3718], ["O", 0.132, 0.0206, 0.9876], ["O", 0.68, 0.4908, 0.7557], ["O", 0.1533, 0.6555, 0.6399], ["Sc", 0.6428, 0.3411, 0.3735], ["Sc", 0.5361, 0.4969, 0.6336], ["Sc", 0.3573, 0.3167, 0.4987], ["Sc", 0.615, 0.2363, 0.0443], ["O", 0.3347, 0.8279, 0.7919], ["O", 0.2404, 0.0037, 0.6138], ["Sc", 0.5156, 0.8271, 0.7034], ["Si", 0.7041, 0.5999, 0.1772], ["O", 0.9702, 0.4678, 0.6203], ["Sc", 0.8409, 0.8942, 0.6525], ["O", 0.2673, 0.382, 0.1917], ["Sc", 0.352, 0.175, 0.2376], ["O", 0.3778, 0.6026, 0.3416], ["O", 0.5499, 0.6863, 0.8215], ["O", 0.6246, 0.6312, 0.0547], ["Sc", 0.003, 0.8055, 0.4245], ["Si", 0.3523, 0.0763, 0.6855], ["O", 0.1088, 0.665, 0.3629], ["Sc", 0.3424, 0.9227, 0.9537], ["O", 0.7581, 0.2766, 0.192], ["O", 0.3522, 0.5076, 0.5968], ["O", 0.7151, 0.3878, 0.9597], ["O", 0.3423, 0.2258, 0.6674], ["O", 0.3185, 0.9761, 0.226], ["O", 0.911, 0.4613, 0.8644], ["Sc", 0.1722, 0.8302, 0.6968], ["O", 0.2424, 0.2556, 0.9727], ["O", 0.4727, 0.0143, 0.6211], ["O", 0.8362, 0.886, 0.4438], ["Sc", 0.828, 0.1217, 0.2737], ["Sc", 0.9988, 0.5898, 0.2333], ["Sc", 0.9106, 0.0222, 0.9734], ["O", 0.8721, 0.9936, 0.8055], ["O", 0.4332, 0.4451, 0.8015], ["O", 0.868, 0.7274, 0.7197], ["Si", 0.1793, 0.6939, 0.9899], ["O", 0.8158, 0.2786, 0.7504], ["O", 0.6522, 0.8535, 0.5769], ["Sc", 0.1852, 0.4365, 0.0349]]}, "structure_after_r2scan": {"lattice_angstrom": [[10.867, 0.023, 0.068], [0.023, 10.778, 0.141], [0.068, 0.141, 10.822]], "sites_fractional": [["O", 0.7458, 0.0802, 0.6238], ["Sc", 0.8753, 0.3655, 0.0697], ["Sc", 0.0187, 0.3186, 0.7666], ["Sc", 0.7054, 0.0993, 0.8082], ["O", 0.4928, 0.1285, 0.1276], ["O", 0.5636, 0.211, 0.866], ["O", 0.7618, 0.1264, 0.9851], ["Sc", 0.5616, 0.5187, 0.9182], ["Sc", 0.9901, 0.6086, 0.7531], ["Si", 0.4548, 0.7027, 0.4171], ["O", 0.746, 0.7315, 0.2356], ["O", 0.7821, 0.3975, 0.4933], ["Sc", 0.6414, 0.8025, 0.9514], ["Sc", 0.3953, 0.2667, 0.8544], ["O", 0.2505, 0.1637, 0.4114], ["O", 0.5593, 0.6378, 0.5078], ["O", 0.0196, 0.1987, 0.6331], ["O", 0.4888, 0.3956, 0.0492], ["Sc", 0.2816, 0.5554, 0.7664], ["O", 0.9786, 0.4461, 0.3666], ["Sc", 0.32, 0.9631, 0.4163], ["Sc", 0.4312, 0.464, 0.2128], ["O", 0.2064, 0.4051, 0.4357], ["O", 0.6294, 0.9249, 0.8114], ["O", 0.863, 0.6341, 0.451], ["Si", 0.7771, 0.4049, 0.8198], ["O", 0.623, 0.5115, 0.2679], ["Si", 0.8334, 0.8667, 0.1804], ["O", 0.5416, 0.3433, 0.5344], ["Sc", 0.8444, 0.2219, 0.5542], ["O", 0.4979, 0.8783, 0.0389], ["O", 0.0887, 0.6028, 0.0775], ["Sc", 0.0899, 0.078, 0.5117], ["O", 0.0251, 0.9058, 0.597], ["O", 0.3537, 0.7826, 0.497], ["O", 0.7203, 0.9623, 0.236], ["O", 0.1506, 0.4405, 0.8207], ["Sc", 0.1303, 0.9435, 0.1876], ["O", 0.0372, 0.3829, 0.1455], ["O", 0.3489, 0.0709, 0.8385], ["O", 0.1015, 0.7311, 0.8647], ["Si", 0.9002, 0.491, 0.4865], ["Sc", 0.5241, 0.955, 0.2075], ["O", 0.1479, 0.1539, 0.1748], ["Si", 0.135, 0.1652, 0.0232], ["O", 0.46, 0.3137, 0.3192], ["Sc", 0.1069, 0.3112, 0.312], ["O", 0.2863, 0.5938, 0.9614], ["O", 0.9671, 0.1751, 0.3954], ["Sc", 0.615, 0.0304, 0.5014], ["O", 0.8108, 0.8553, 0.031], ["O", 0.0072, 0.2195, 0.9587], ["Sc", 0.7105, 0.7509, 0.4299], ["O", 0.219, 0.8106, 0.0664], ["O", 0.7136, 0.1713, 0.4121], ["O", 0.5342, 0.7982, 0.3317], ["O", 0.8369, 0.5329, 0.1451], ["O", 0.9626, 0.7939, 0.2317], ["O", 0.1287, 0.9405, 0.3768], ["Sc", 0.2263, 0.5823, 0.4746], ["O", 0.9353, 0.003, 0.1654], ["O", 0.4798, 0.0484, 0.3723], ["O", 0.1378, 0.0192, 0.9883], ["O", 0.6801, 0.4923, 0.752], ["O", 0.1567, 0.6601, 0.6441], ["Sc", 0.6422, 0.3412, 0.3731], ["Sc", 0.5363, 0.4903, 0.6308], ["Sc", 0.355, 0.3165, 0.4962], ["Sc", 0.618, 0.2371, 0.0453], ["O", 0.3312, 0.8295, 0.7952], ["O", 0.2394, 0.0039, 0.6182], ["Sc", 0.5147, 0.8305, 0.7063], ["Si", 0.7066, 0.5991, 0.1757], ["O", 0.9709, 0.4715, 0.6182], ["Sc", 0.8353, 0.8956, 0.6549], ["O", 0.2691, 0.3762, 0.1919], ["Sc", 0.3506, 0.1783, 0.2344], ["O", 0.378, 0.5995, 0.343], ["O", 0.5482, 0.69, 0.826], ["O", 0.6301, 0.6315, 0.0521], ["Sc", 0.0017, 0.8059, 0.4307], ["Si", 0.3487, 0.0771, 0.6888], ["O", 0.1065, 0.6652, 0.3669], ["Sc", 0.3383, 0.9213, 0.9583], ["O", 0.7597, 0.2741, 0.1891], ["O", 0.3523, 0.5045, 0.5962], ["O", 0.716, 0.3887, 0.9581], ["O", 0.3376, 0.2273, 0.6684], ["O", 0.3185, 0.9751, 0.2246], ["O", 0.9106, 0.4602, 0.8619], ["Sc", 0.1665, 0.834, 0.7054], ["O", 0.2454, 0.2557, 0.9753], ["O", 0.4718, 0.0188, 0.6281], ["O", 0.8366, 0.8869, 0.446], ["Sc", 0.8289, 0.1193, 0.2755], ["Sc", 0.9944, 0.5953, 0.2389], ["Sc", 0.9125, 0.0241, 0.9705], ["O", 0.8767, 0.9957, 0.8034], ["O", 0.4348, 0.4462, 0.8028], ["O", 0.8678, 0.7251, 0.7152], ["Si", 0.1739, 0.693, 0.992], ["O", 0.817, 0.2797, 0.7497], ["O", 0.6454, 0.8556, 0.5717], ["Sc", 0.1845, 0.4344, 0.0366]]}, "run_times": ["r²SCAN and HSE06 on the channel's crystal in our DFT code (8 atoms): 26 s on 16 vCPUs (Intel Xeon).", "melt and quench of the insulator on the channel with PET-MAD, 10 runs (221 atoms): 1,011 to 1,446 s each on 16 vCPUs (AMD EPYC).", "r²SCAN relaxation of the stack in our DFT code, 10 runs (221 atoms): 116 to 209 s each on 16 vCPUs (Intel Xeon).", "melt, quench and vibrations of the glass with PET-MAD, on its energy's gradient, 6 runs (104 atoms): 3,682 to 3,884 s each on 4 vCPUs (AMD EPYC).", "r²SCAN relaxation of the glass in our DFT code, 6 runs (104 atoms): 75 to 709 s each on 16 vCPUs (AMD EPYC, Intel Xeon).", "levels of the glass in our DFT code, once with HSE06 and twice with dielectric-dependent PBE0, 6 runs (104 atoms): 273 to 577 s each on 16 vCPUs (AMD EPYC, Intel Xeon)."]}